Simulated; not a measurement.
{"subject": "Segregation of S in place of Si to the coincidence interface of tetragonal MoSi2(110) with N-terminated TiN(111)", "series": ["Guests in place of Si at the coincidence interface of tetragonal MoSi2(110) with N-terminated TiN(111), in which the guest changes", "S in place of Si at the interfaces of MoSi2 (C11b), in which the other material or the faces that meet changes"], "method": "Plane-wave PAW r²SCAN, at a cutoff of 510 eV, with no spin–orbit coupling, zero-point energy or entropy. The periodic cell has 141 sites and one guest for every 0.71 nm² of the interface, 9.0 Å from its images. Its size is fixed, and its second interface, whose atoms are held, is 14.2 Å away across the MoSi2. The learned potential PET-MAD proposed forms at the interface from 59 starts. r²SCAN relaxed 8 of those forms, mostly the likeliest to be lowest. The perfect crystal, in a cell of 81 sites, was searched likewise. Throughout, the perfect crystal included, the guest replaces one Si atom. It may prefer another sort of site, which isn't compared here. A guest beside a vacancy wasn't tried, and a large one may lie lower there. Nor was it tried on the sites of the TiN or inside that, where it may lie lower. Relaxations ran to 0.015 eV/Å, looser than the program's default, on 6 k-points with a Gaussian smearing of 0.25 eV. Each energy is a single point on 35 k-points, at a smearing of 0.15 eV, with a search for lower electronic states, extrapolated to no smearing. In those the program solves a few k-points and interpolates to the rest, which isn't its default, and the search's trials take a coarser mesh. The other cells' meshes are about as dense. The other methods are such single points on r²SCAN's lowest structures, scaled to their own volume of MoSi2: PBEsol (480 eV, lengths × 0.9978) and RPBE (480 eV, lengths × 1.0101). Neighbours are an element's atoms up to 1.25 times as far as its nearest. A segregation energy is a form's energy less that of the guest's lowest form in the perfect crystal, so a negative one means that the interface binds it. The perfect crystal's lowest form was also relaxed in r²SCAN in a cell of 432 sites. That changes its lowest energy by -0.15 eV in r²SCAN, -0.11 eV in PBEsol and -0.08 eV in RPBE, and the segregation energies count from there. Whether the guest would dissolve or precipitate isn't tested.", "known_errors": "In our tests on 6 cases at interfaces, twice the area moved the lowest segregation energy by 0.04 eV on average (8% of the mean size, and at most 0.11 eV), and the change in the work of separation by 0.07 eV on average (8% of the mean size, and at most 0.18 eV). Harder searches on other potentials found a form over 0.05 eV lower, in the bulk or at the interface, in none of 20 random cases, and on the faces in 4 of 20. None of those tests had a compound wire or SiO2. In MoSi2 and WSi2 a defect's energy can converge slowly with the cell's size. So a weak binding's sign may differ at a lower coverage. ", "lab_check": "Too few measurements could be compared to pass or fail our segregation energies at interfaces. Against the only one, a loosely measured enthalpy at Al's interface with Al₂O₃, r²SCAN bound the guest too weakly, by 57% of the measured size.", "clean_interface": {"method": "r²SCAN", "surface_cells_of_wire_and_partner": [4, 9], "angle_between_their_shortest_lattice_vectors_deg": 0.1, "wire_strain_percent": 0, "partner_principal_strains_percent": [0.9, 0.6], "wire_thickness_A": 14.2, "partner_thickness_A": 9.4, "wire_atoms_in_a_full_layer": 12, "wire_atoms_added_at_the_interface": 6, "wires_outer_layers": [{"atoms": 6, "spacing_from_the_partners_first_layer_A": 0.97}, {"atoms": 12, "spacing_from_the_partners_first_layer_A": 3.25}], "pairs_across_the_interface": {"Mo-N": {"shortest_A": 2.11, "within_2.7_A": {"pairs_per_nm2": 8.5, "mean_A": 2.15}}, "Mo-Ti": {"shortest_A": 2.66, "within_3.77_A": {"pairs_per_nm2": 8.5, "mean_A": 2.81}}, "Si-N": {"shortest_A": 1.81, "within_2.18_A": {"pairs_per_nm2": 16.9, "mean_A": 1.86}}, "Si-Ti": {"shortest_A": 2.41, "within_3.25_A": {"pairs_per_nm2": 14.1, "mean_A": 2.8}}}, "work_of_separation_J_m2": 3.15, "parted_face": "The faces keep the interface's own arrangement or number of atoms, so they aren't both perfect.", "work_of_adhesion_against_a_perfect_face_J_m2": 2.27, "work_of_parting_one_layer_within_the_wire_J_m2": 4.23, "found_by": "learned potentials' searches over translations and the number of the wire's formula units, with the lowest forms relaxed in r²SCAN. The orientation and termination were chosen, and the interface was kept sharp."}, "in_the_perfect_crystal": [{"form": "in place of Si", "r²SCAN": {"site_without_the_guest": {"neighbours": "9 Si at a mean 2.88 Å and 5 Mo at a mean 2.60 Å", "Voronoi_volume_A3": 13.4}, "guest_to_neighbours_A": {"Mo": [2.54, 2.54, 2.54, 2.54, 2.64], "Si": [2.62, 2.72, 2.72, 2.72, 2.72, 3.22, 3.22, 3.22, 3.22]}, "guest_Voronoi_volume_A3": 13.6, "largest_move_of_the_host_A": 0.09, "guest_Bader_charge_e": -0.89}}], "at_the_interface": [{"form": "in place of Si, 2.0 Å from the plane (the roomiest site)", "such_places_per_nm2": 1.41, "r²SCAN": {"site_without_the_guest": {"neighbours": "4 Si at a mean 2.58 Å and 4 Mo at a mean 2.63 Å", "Voronoi_volume_A3": 16.6}, "guest_to_neighbours_A": {"Mo": [2.53, 2.61, 2.61, 2.64], "Si": [2.56, 2.73, 2.73, 2.84], "N": [3.49, 3.85, 3.85]}, "guest_Voronoi_volume_A3": 17.4, "largest_move_of_the_host_A": 0.21, "guest_Bader_charge_e": -0.81, "segregation_energy_eV": -1.62}}, {"form": "in place of Si, 2.0 Å from the plane", "such_places_per_nm2": 2.82, "r²SCAN": {"site_without_the_guest": {"neighbours": "4 Si at a mean 2.60 Å, 4 Mo at a mean 2.60 Å and 3 N at a mean 3.79 Å", "Voronoi_volume_A3": 15.6}, "guest_to_neighbours_A": {"Mo": [2.49, 2.52, 2.59, 2.64], "Si": [2.59, 2.71, 2.72, 2.75, 3.22, 3.24], "N": [3.32, 3.94, 4.03]}, "guest_Voronoi_volume_A3": 16.0, "largest_move_of_the_host_A": 0.13, "guest_Bader_charge_e": -0.81, "segregation_energy_eV": -1.41}}, {"form": "in place of Si, 2.1 Å from the plane", "such_places_per_nm2": 1.41, "r²SCAN": {"site_without_the_guest": {"neighbours": "6 Si at a mean 2.76 Å, 4 Mo at a mean 2.58 Å and 3 N at a mean 3.79 Å", "Voronoi_volume_A3": 15.5}, "guest_to_neighbours_A": {"Mo": [2.48, 2.53, 2.53, 2.62], "Si": [2.64, 2.64, 2.67, 2.69, 3.17, 3.17], "N": [3.42, 3.98, 3.98]}, "guest_Voronoi_volume_A3": 15.8, "largest_move_of_the_host_A": 0.15, "guest_Bader_charge_e": -0.82, "segregation_energy_eV": -1.37}}, {"form": "in place of Si, 2.0 Å from the plane", "such_places_per_nm2": 2.82, "r²SCAN": {"site_without_the_guest": {"neighbours": "5 Mo at a mean 2.59 Å, 5 Si at a mean 2.73 Å and 2 N at a mean 3.69 Å", "Voronoi_volume_A3": 14.3}, "guest_to_neighbours_A": {"Mo": [2.34, 2.43, 2.62, 2.62, 2.72], "Si": [2.58, 2.63, 2.76, 2.9, 3.2]}, "guest_Voronoi_volume_A3": 14.5, "largest_move_of_the_host_A": 0.1, "guest_Bader_charge_e": -0.91, "segregation_energy_eV": -1.21}}, {"form": "in place of Si, 2.1 Å from the plane", "such_places_per_nm2": 1.41, "r²SCAN": {"site_without_the_guest": {"neighbours": "4 Mo at a mean 2.56 Å and 9 Si at a mean 2.85 Å", "Voronoi_volume_A3": 13.9}, "guest_to_neighbours_A": {"Mo": [2.48, 2.48, 2.49, 2.57], "Si": [2.62, 2.68, 2.72, 2.72, 2.96, 2.96, 3.02, 3.16, 3.16]}, "guest_Voronoi_volume_A3": 14.0, "largest_move_of_the_host_A": 0.08, "guest_Bader_charge_e": -0.85, "segregation_energy_eV": -0.88}}, {"form": "off its site, 0.5 Å from the plane, with one Si site (the tightest) left empty 1.6 Å away", "such_places_per_nm2": 1.41, "r²SCAN": {"site_without_the_guest": {"neighbours": "3 N at a mean 1.83 Å and 1 Mo at a mean 2.43 Å", "Voronoi_volume_A3": 11.6}, "guest_off_that_site_A": 1.59, "guest_to_neighbours_A": {"Si": [2.15], "Mo": [2.26, 2.35], "N": [2.4, 2.69, 2.93], "Ti": [2.93]}, "guest_Voronoi_volume_A3": 14.2, "largest_move_of_the_host_A": 0.38, "guest_Bader_charge_e": -1.02, "segregation_energy_eV": -0.66}}, {"form": "in place of Si, 1.8 Å from the plane", "such_places_per_nm2": 1.41, "r²SCAN": {"site_without_the_guest": {"neighbours": "4 Si at a mean 2.72 Å and 6 Mo at a mean 2.65 Å", "Voronoi_volume_A3": 14.9}, "guest_to_neighbours_A": {"Mo": [2.44, 2.44, 2.64, 2.64, 2.74, 3.02], "Si": [2.59, 2.86, 2.86, 3.09]}, "guest_Voronoi_volume_A3": 15.6, "largest_move_of_the_host_A": 0.11, "guest_Bader_charge_e": -0.93, "segregation_energy_eV": -0.65}}], "lowest_form": {"segregation_energy_eV": {"r²SCAN": -1.62, "PBEsol": -1.42, "RPBE": -1.57}, "agreement": "The methods agree on the sign. In r²SCAN, PBEsol and RPBE the interface binds the guest. They span 0.20 eV, or 12% of the largest."}, "cohesion": {"method": "The cell is parted between its two materials by 13 Å of vacuum, with a dipole correction, and relaxed. The change in the work of separation is the guest's energy on the faces less that in its lowest form at the interface (Rice and Wang's measure), so a positive one strengthens it and a negative one embrittles it. This is ideal brittle parting, with no plasticity, and it matters only as far as the guest gathers there. r²SCAN relaxed 4 of the potential's forms on the faces. The two materials stay joined at the cell's second interface.", "lab_check": "This sort missed its lab check, of the sign of a guest's effect on adhesion. With the guest in the lowest form that counted on either face, r²SCAN (in some cases r²SCAN+rVV10) had the right sign in 12 of 13 cases where it lowers a measured adhesion, and in 6 of 11 where it raises one (3 of 11 before we found values on oxides' faces unsound, and stopped counting them). With the guest kept on the wire's face those were 9 of 13 and 9 of 11. Most of the measurements are loose, and a bare face can be far more reactive than a real one.", "doubts": ["Some of these results are doubtful; see the notes after them."], "with_the_guest_on_the_face_of_the_wire": {"form": "in place of Si, in the outermost plane of the face of MoSi2", "r²SCAN": {"site_without_the_guest": {"neighbours": "3 Mo at a mean 2.49 Å and 6 Si at a mean 3.62 Å"}, "guest_to_neighbours_A": {"Mo": [2.34, 2.43, 2.47]}, "largest_move_of_the_host_A": 0.1, "guest_Bader_charge_e": -0.79, "change_in_work_function_eV": -0.2, "segregation_energy_eV": -3.9}, "change_in_work_of_separation_eV_per_guest": {"r²SCAN": -2.28, "PBEsol": -2.16, "RPBE": -2.17}, "at_this_coverage": {"r²SCAN": {"J_m2": -0.52, "percent_of_the_clean_work": -16.4}}, "agreement": "The methods agree on the sign. In r²SCAN, PBEsol and RPBE it lowers the work of this parting, which may not be the easiest. They span 0.12 eV, or 5% of the largest."}, "with_the_guest_on_the_face_of_the_other_material": "No form there counted, so there's no value, though that parting may be the easier one.", "notes_on_the_results": {"doubts": ["Relaxed again without the guest, the host of the form on the MoSi2 ends in another form, 0.27 eV below the clean parted cell in r²SCAN. The guest's energies there count from that host. If it takes that form only once the guest has gone, they're too high by as much.", "The host's moves on the faces count from a stored cell, which moves by up to 1.1 Å with no guest.", "So its faces are metastable, and the value of a guest that disturbs them is unsure by up to about 0.3 eV."]}}, "structure": {"about": "The lowest form at the interface, relaxed in r²SCAN, in Å, from the guest outwards. The interface is normal to z.", "cell": [[9.035, 0.0, 0.0], [4.496, 7.837, 0.0], [1.022, 0.592, 23.645]], "atoms": "S 0.00 0.00 0.00; Mo 1.01 0.59 -2.25; Si 2.22 1.28 0.00; Mo -0.15 2.60 -0.14; Mo 2.18 -1.43 -0.14; Mo -2.28 -1.32 -0.27; Si -2.41 1.26 -0.10; Si -0.11 -2.72 -0.10; Si -1.23 -0.71 -2.46; Si -1.24 1.92 -2.36; Si 1.05 -2.04 -2.36; Si -2.35 -1.36 2.16; N -1.08 -0.63 3.26; Si -0.93 2.95 2.20; Si 2.10 -2.28 2.20; N 0.37 2.16 3.17; N 2.06 -0.75 3.17; Mo 2.04 2.81 2.06; Mo 3.45 0.38 2.06; Si 1.02 3.21 -2.34; Si 3.29 -0.72 -2.34; Mo -3.50 0.60 -2.39; Mo -1.22 -3.34 -2.39; Si 3.28 1.90 -2.34; Si -4.49 -0.15 -0.08; Si -2.36 -3.83 -0.08; N -2.44 2.26 3.03; N 0.75 -3.24 3.03; Ti -0.97 1.10 4.30; Ti 0.47 -1.38 4.30; Si -0.07 -0.04 -4.65; Si -3.47 -2.01 -2.39; Ti 2.05 1.18 4.18; N -3.84 -0.60 3.11; N -2.43 -3.04 3.11; Mo 4.44 2.57 -0.11; Si 2.15 1.24 -4.64; Mo -0.09 2.54 -4.63; Mo 2.16 -1.35 -4.63; Si -4.58 -2.65 -0.17; Si -2.37 1.24 -4.64; Si -0.10 -2.68 -4.64; N 3.76 2.18 3.16; Mo -2.35 -1.36 -4.65; Ti -2.49 -1.45 4.57; N 0.55 0.32 5.49; Ti 0.62 3.86 4.33; Ti 3.66 -1.38 4.33; N -2.46 0.34 5.60; N -0.93 -2.31 5.60; Si 5.12 2.96 2.20; N -0.96 2.93 5.58; N 2.06 -2.30 5.58; Si -4.61 -0.05 -4.64; Si -2.33 -3.97 -4.64; N 2.05 2.92 5.52; N 3.56 0.32 5.52; Si 5.52 3.19 -2.36; Ti 3.51 3.87 4.36; Ti 5.11 1.12 4.35; Mo 4.41 2.55 -4.63; Ti -0.98 -0.57 6.81; Mo 1.03 0.60 -6.91; Si -1.22 -0.71 -6.89; Mo -5.74 -3.32 -2.40; Ti 0.53 2.05 6.73; Ti 2.04 -0.56 6.73; Si -4.62 -2.68 -4.64; N -5.60 -3.24 3.06; N -3.99 -2.31 5.63; Si -1.21 1.91 -6.92; Si 1.05 -2.00 -6.92; Ti -2.47 2.05 6.81; Ti 0.55 -3.17 6.81; Si 1.01 3.19 -6.91; Si 3.27 -0.71 -6.91; Si 6.68 3.87 -0.18; Mo -3.48 0.59 -6.89; Mo -1.22 -3.32 -6.89; Si 3.29 1.91 -6.90; Ti 3.56 2.06 6.72; Ti -3.95 -0.56 6.81; Ti -2.45 -3.15 6.81; Si -3.46 -2.00 -6.90; N 5.06 2.93 5.58; N 0.56 -1.41 8.00; N -0.94 1.18 8.01; N 2.03 1.18 7.99; N -2.46 -1.43 8.06; Ti 6.58 3.81 4.53; N 0.54 3.78 7.99; N 3.55 -1.41 7.99; Si -6.85 -3.97 -4.63; Si -0.06 -0.04 -9.23; Ti -5.44 -3.15 6.79; Ti 0.54 0.31 9.26; Si 5.51 3.19 -6.90; Mo -2.33 -1.35 -9.12; N 3.54 3.78 8.00; N 5.05 1.19 8.00; Mo -0.10 2.54 -9.19; Mo 2.16 -1.35 -9.19; Si -2.36 1.24 -9.17; Si -0.10 -2.66 -9.17; Mo -5.74 -3.32 -6.88; Si 2.12 1.23 -9.28; Ti -2.47 0.33 9.31; Ti -0.94 -2.31 9.31; Ti -1.00 2.94 9.24; Ti 2.05 -2.33 9.24; Ti 2.03 2.91 9.21; Ti 3.54 0.31 9.21; Si -4.62 -0.03 -9.17; Si -2.32 -4.00 -9.17; Ti -3.99 -2.31 9.31; N -0.88 -0.51 10.37; Mo 4.40 2.55 -9.12; Si -4.64 -2.69 -9.08; N 0.54 2.07 10.43; N 2.06 -0.56 10.43; N -2.46 2.04 10.28; N 0.55 -3.15 10.28; Ti 5.05 2.93 9.26; N 6.56 3.80 8.02; N -4.08 -0.50 10.28; N -2.46 -3.30 10.28; N 3.55 2.05 10.37; Si -1.32 -0.77 -11.55; Si -1.20 1.88 -11.55; Si 1.04 -1.98 -11.55; Mo 1.05 0.61 -11.74; Si -3.52 -2.04 -11.11; Mo -3.48 0.67 -11.33; Mo -1.15 -3.36 -11.33; N -5.44 -3.15 10.27; Si -6.84 -3.96 -9.12; Si 1.05 3.40 -11.62; Si 3.47 -0.78 -11.62; Si 3.23 1.87 -11.58; Si 5.57 3.23 -11.19; Mo -5.78 -3.35 -11.33"}, "run_times": ["relaxations with the learned potential PET-MAD, which propose the guest's sites, 3 runs (81 to 141 atoms): 40 to 597 s each on 16 vCPUs (AMD EPYC, Intel Xeon).", "r²SCAN relaxation, 14 runs (81 to 141 atoms): 43 to 733 s each on 8 vCPUs (AMD EPYC, Intel Xeon).", "r²SCAN single point, with a search for lower electronic states, in the DFT code, 4 runs (81 atoms): 231 to 467 s each on 8 vCPUs (AMD EPYC).", "PBEsol stresses of the perfect crystal, for its lattice, in the DFT code (3 atoms): 20 s on 16 vCPUs (AMD EPYC).", "PBEsol single point, with a search for lower electronic states, in the DFT code, 4 runs (81 atoms): 78 to 196 s each on 8 vCPUs (AMD EPYC).", "RPBE stresses of the perfect crystal, for its lattice, in the DFT code (3 atoms): 19 s on 16 vCPUs (AMD EPYC).", "RPBE single point, with a search for lower electronic states, in the DFT code, 4 runs (81 atoms): 99 to 208 s each on 8 vCPUs (AMD EPYC).", "r²SCAN single point, with a search for lower electronic states, in the DFT code (141 atoms): 1,029 s on 16 vCPUs (AMD EPYC).", "r²SCAN single point, with a search for lower electronic states, in the DFT code, 8 runs (141 atoms): 35 to 70 s each on one H200.", "PBEsol single point, with a search for lower electronic states, in the DFT code, 3 runs (141 atoms): 23 to 33 s each on one H200.", "RPBE single point, with a search for lower electronic states, in the DFT code, 3 runs (141 atoms): 21 to 33 s each on one H200.", "r²SCAN relaxation (141 atoms): 34 s on one H200.", "r²SCAN relaxation, 6 runs (141 atoms): 644 to 4,621 s each on 16 vCPUs (AMD EPYC, Intel Xeon).", "r²SCAN single point, with a search for lower electronic states, in the DFT code, 4 runs (141 atoms): 1,683 to 2,446 s each on 32 vCPUs (Intel Xeon).", "PBEsol single point, with a search for lower electronic states, in the DFT code, 5 runs (141 to 432 atoms): 21 to 37 s each on one H100.", "PBEsol single point, with a search for lower electronic states, in the DFT code, in which at least one calculation stopped for want of memory: 202 s on 16 vCPUs (AMD EPYC).", "RPBE single point, with a search for lower electronic states, in the DFT code, 5 runs (141 to 432 atoms): 19 to 34 s each on one H100.", "RPBE single point, with a search for lower electronic states, in the DFT code, in which at least one calculation stopped for want of memory, 2 runs: 213 to 249 s each on 16 vCPUs (Intel Xeon 6975P-C).", "rev-vdW-DF2 stresses of the perfect crystal, for its lattice, in the DFT code (3 atoms): 36 s on 16 vCPUs (Intel Xeon).", "rev-vdW-DF2 single point, with a search for lower electronic states, in the DFT code, 2 runs (81 atoms): 99 to 112 s each on 8 vCPUs (AMD EPYC).", "r²SCAN relaxation (432 atoms): 24 s on one H100.", "r²SCAN single point, with a search for lower electronic states, in the DFT code, 2 runs (432 atoms): 57 to 69 s each on one H100.", "rev-vdW-DF2 single point, with a search for lower electronic states, in the DFT code, 2 runs (432 atoms): 23 to 34 s each on one H100."]}